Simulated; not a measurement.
{"material": "amorphous Sb₂₅Ge₂₂Se₃₂.₃Te₂₀.₇", "family": "chalcogenide glasses", "design": {"Ge": 22, "As": 0, "Sb": 25, "Si": 0, "Ga": 0, "chalcogens": {"Se": 61, "Te": 39}}, "nominal_atomic_percent": {"Sb": 25, "Ge": 22, "Se": 32.33, "Te": 20.67}, "method": "A learned potential (a NEP fitted to r²SCAN-D3) cooled 16 melts of about 400 atoms from 1400 K at 0.5 K/ps in LAMMPS. The melts were cooled under 0.1 GPa, which was then released. The densities and neighbours are the potential's, at 300 K, over the 16 that stayed amorphous. The mean coordination counts an atom's neighbours, which lie within 1.18 times the sum of the covalent radii. The neighbours are counted in the same way. The rest are means over small cells, which the potential quenched faster. r²SCAN-D3 in the DFT code relaxed the atoms without spin, in a cell whose volume the potential had set, and HSE06 was run on the result. A gap lies between a cell's highest filled and lowest empty levels at Γ. The gap without tail states leaves about four orbitals per hundred atoms out of each band. The formation energy is from the elements' crystals, with no correction. The quench is many orders of magnitude faster than any real melt's, and the glass has no hydrogen or pores, so a deposited film may be denser or lighter. This composition may crystallise or unmix when it is really melted. In tests r²SCAN-D3 lowered the potential's resting cells by 20 to 75 meV/atom, so the potential's structures are approximate.", "check_against_measurements": {"summary": "This method's density was compared with 44 bulk chalcogenide glasses. It was 5% low on average and 12% low at worst, and a change between any two was off by 4.4% (root mean square). Between like glasses of one series it did no better than keeping the volume of an atom constant. The error follows the composition, for a reason that is unchecked. Ge–As–Se glasses with at most 25% Ge and at least 60% Se were 6 to 10% too light and GeS₂ 12%, while selenides with 33 to 40% Ge were within 2%, glasses with Ga within about 3%, and tellurides 0 to 5% too light. The number density is the same quantity over the known mean mass, so it has the same errors. No deposited film was compared, and nor was any gap, formation energy or coordination number.", "properties": {"density": {"bar": "met", "least_change_taken_as_resolved": "13%"}, "number density": {"bar": "met", "least_change_taken_as_resolved": "13%"}}}, "density_g_per_cm3": {"mean": 5.253, "standard_error": 0.008}, "atoms_per_nm3": {"mean": 32.171, "standard_error": 0.047}, "mean_coordination": {"mean": 2.928, "standard_error": 0.01}, "formation_energy_ev_per_atom": {"mean": -0.073, "standard_error": 0.003}, "r2scan_gap_ev": {"mean": 0.533, "standard_error": 0.055}, "r2scan_gap_without_tail_states_ev": {"mean": 1.13, "standard_error": 0.028}, "hse06_gap_ev": {"mean": 0.768, "standard_error": 0.08}, "hse06_gap_without_tail_states_ev": {"mean": 1.43, "standard_error": 0.033}, "each_glass_density_g_per_cm3": [5.256, 5.202, 5.238, 5.192, 5.22, 5.26, 5.241, 5.285, 5.278, 5.272, 5.263, 5.257, 5.275, 5.234, 5.307, 5.261], "neighbours": {"Ge": {"Ge": {"number": 0.396, "distance_angstrom": 2.553}, "Sb": {"number": 0.343, "distance_angstrom": 2.757}, "Se": {"number": 1.906, "distance_angstrom": 2.467}, "Te": {"number": 1.043, "distance_angstrom": 2.728}}, "Sb": {"Ge": {"number": 0.302, "distance_angstrom": 2.757}, "Sb": {"number": 0.62, "distance_angstrom": 2.969}, "Se": {"number": 1.278, "distance_angstrom": 2.709}, "Te": {"number": 1.194, "distance_angstrom": 2.958}}, "Se": {"Ge": {"number": 1.297, "distance_angstrom": 2.467}, "Sb": {"number": 0.988, "distance_angstrom": 2.709}}, "Te": {"Ge": {"number": 1.11, "distance_angstrom": 2.728}, "Sb": {"number": 1.444, "distance_angstrom": 2.958}, "Te": {"number": 0.005, "distance_angstrom": 2.916}}}, "small_cells": {"asked": 6, "relaxed": 6, "with_hse06": 6, "whose_relaxation_ended_early": 0, "with_crystalline_order": 0}, "run_times": ["a learned potential's quench at 0.5 K/ps in LAMMPS, 4 melts to a run, 4 runs (399 to 401 atoms): 5,613 to 5,815 s each on 4 vCPUs (AMD EPYC).", "a learned potential's quench of 6 small cells in LAMMPS (81 atoms): 195 s on 4 vCPUs (AMD EPYC).", "r²SCAN-D3 relaxation, 6 runs (79 to 81 atoms): 206 to 499 s each on 16 vCPUs (Intel Xeon).", "r²SCAN-D3 single point, 6 runs (79 to 81 atoms): 14 to 32 s each on 16 vCPUs (Intel Xeon).", "HSE06 single point, 6 runs (79 to 81 atoms): 47 to 72 s each on 16 vCPUs (Intel Xeon)."]}